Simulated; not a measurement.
{"formula": "FeCo5", "space_group": "Cmmm", "property": "magnetic ground state among collinear orders", "method": {"name": "r²SCAN", "program": "dft", "known_error": "On metals of V to Ni other than oxides and halides in our tests, it told rightly whether a magnet has a net moment or is an antiferromagnet in 82 of 96, made strong magnets' net moments 14% too large on average, and gave moments to 13 of 22 that have no magnetic order. Its competing phases and elements may have used any of our builds. Put on one zero, their energies agreed within 0.13 meV per atom in nine of ten, but about one magnetic run in fifty ended in another state."}, "notes": ["The moments are spins alone, and a site's is that within a sphere whose radius is about 0.4 of its atom's shortest bond.", "A label such as Co2 counts that element's sites, in the structure's order.", "Moments that are too large can reverse the polarisation's sign, as they do in iron.", "r²SCAN puts the magnetic metals Cr, Fe and Co too low in energy beside many of their compounds, so one that has been made can seem unstable, most of all where that element is among its competing phases.", "In our tests r²SCAN made most magnetic metals' net moments too large, a few by over half. A weak moment can be several times too large, and even a large one may not be real."], "caution": "Some of these results are doubtful; see the notes after them.", "structure": {"cell": {"a": 2.811, "b": 11.928, "c": 3.978}, "sites": [["Fe", "2a", 0, 0, 0], ["Co", "2c", 0.5, 0, 0.5], ["Co", "4i", 0, 0.3347, 0], ["Co", "4j", 0, 0.1678, 0.5]], "relaxed_in": "r²SCAN", "starting_structure": "a calculated one from the Alexandria database"}, "values": {"magnetic_order": "ferromagnetic", "kind_of_order_is_decided_in_this_method": true, "net_moment_μB_per_formula_unit": 12.42, "magnetisation_T": 2.17, "site_moments_μB": {"Fe": 3.0, "Co2": 2.0, "Co3": 2.08, "Co1": 1.98}, "spin_polarisation_at_fermi_level_percent": -65, "list_of_orders": [{"order": "parallel spins", "energy_meV_per_magnetic_atom": 0}, {"order": "spins opposed in none of the Co1–Co3 pairs at 2.42 Å, none of the Co2–Fe pairs at 2.42 Å, none of the Co1–Fe pairs at 2.43 Å and all of the Co2–Co2 pairs at 2.51 Å", "energy_meV_per_magnetic_atom": 95}, {"order": "Co opposed to Fe (spins opposed in none of the Co1–Co3 pairs at 2.42 Å, all of the Co2–Fe pairs at 2.42 Å, all of the Co1–Fe pairs at 2.43 Å and none of the Co2–Co2 pairs at 2.51 Å)", "energy_meV_per_magnetic_atom": 295}, {"order": "spins opposed in all of the Co1–Co3 pairs at 2.42 Å, all of the Co2–Fe pairs at 2.42 Å, none of the Co1–Fe pairs at 2.43 Å and none of the Co2–Co2 pairs at 2.51 Å", "energy_meV_per_magnetic_atom": 314}]}, "ground_state": {"method": "r²SCAN", "program": "dft", "energy_above_hull_meV_per_atom": 3}, "notes_on_the_results": {"notes": ["By their coarse meshes of k-points, the list's energies can be several meV off.", "The polarisation is averaged over about 0.1 eV, and is negative since it favours the minority spin.", "The crystal's relaxation moved far from the starting structure.", "The crystal's relaxation began in space group Amm2 with 6 atoms in the primitive cell, and ended within 0.03 Å of the higher symmetry of space group Cmmm.", "This is the lowest state found from 60 collinear starts. The list's distances and energies, per Fe or Co atom, are from rougher runs with fewer k-points, on one structure close to the final one. With the two compared states relaxed and with the full k-points, the best other state lies 104 meV per Fe or Co atom higher. The list leaves out further states, from +337 up."]}}